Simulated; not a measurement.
{"formula": "Mn2FeF6", "space_group": "P4_2/mnm", "property": "effective masses", "method": {"name": "r²SCAN+U without spin–orbit coupling or phonons, as the bare bands' conductivity masses, averaged over each edge's carriers at 300 K", "program": "The DFT code and BoltzTraP2 26.3.1"}, "notes": ["A carrier's mass is the harmonic mean over directions.", "The distance to the next band is the least at one k-point, among the states within 0.1 eV of the edge.", "The moments are held in their order, which a real crystal may have lost at 300 K. Another order, even of nearly the same energy, can halve or double a heavy mass.", "Values are capped at 50 mₑ. A heavier mass is only rough, and the interpolation's noise can make it far too light.", "These masses can depend strongly on the U, and with the same U two codes differed by a quarter in one of our tests. Real carriers in such a crystal may hop as small polarons, which are left out.", "The remaining notes are on the crystal's structure and ground state.", "In our tests on five chlorides and bromides, the gap in r²SCAN with a U was up to 1.5 eV too narrow. We have tested no fluoride, whose gap may be several eV too narrow.", "r²SCAN+U can choose the wrong magnetic order, or give one to a crystal that really has none."], "caution": "Some of these results are doubtful; see the notes after them.", "structure": {"cell": {"a": 4.827, "c": 9.953}, "sites": [["Mn", "4e", 0, 0, 0.3331], ["Fe", "2a", 0, 0, 0], ["F", "4f", 0.2975, 0.2975, 0], ["F", "8j", 0.3058, 0.3058, 0.3345]], "relaxed_in": "r²SCAN+U (U = 1.7 eV on Mn and 2.5 eV on Fe)", "starting_structure": "a calculated one from the Alexandria database"}, "values": {"electron_mass_mₑ": 0.53, "electron_masses_by_direction_mₑ": {"in the ab plane": 0.54, "along c": 0.5}, "electron_density_of_states_mass_mₑ": 0.53, "effective_density_of_conduction_states_at_300_K_per_cm3": 9.5e+18, "conduction_bottom_at": "Γ", "distance_to_the_next_conduction_band_of_its_spin_eV": 0.64, "hole_mass_mₑ": 19, "hole_masses_by_direction_mₑ": {"in the ab plane": 13, "along c": "over 50"}, "hole_density_of_states_mass_mₑ": 17, "effective_density_of_valence_states_at_300_K_per_cm3": 1.8e+21, "valence_top_at": "A", "distance_to_the_next_valence_band_of_its_spin_eV": 0.78}, "ground_state": {"method": "r²SCAN+U", "program": "dft", "energy_above_hull_meV_per_atom": 2, "magnetic_order": "antiferromagnetic"}, "notes_on_the_results": {"notes": ["Holes, whose edge lies at A: 12.7 mₑ in the ab plane and 7500 along c, with a harmonic mean of 19.0. Their density-of-states mass, with all bands and valleys, is 17.0 mₑ. At the edge's own wavevector, the next band of its spin lies 1.06 eV lower. Among the states within 0.1 eV of the edge, that vertical distance falls to about 0.78 eV."], "on_the_method": {"known_error": "We have no test on magnets or on bands as narrow as its holes', whose masses depend strongly on the functional and the U, and whose real carriers often hop as small polarons."}}, "run_times": {"this_property": ["r²SCAN+U single point with band energies, 6 runs (18 atoms, 192 k-points, spin-polarised): from 19 s (bands at 50 k-points) to 53 s (bands at 320 k-points) on 16 vCPUs (AMD EPYC), summing to 3.4 min.", "BoltzTraP2, band interpolation and Boltzmann transport (18 atoms, 4 bands, 287 irreducible k-points): 5 s on 4 vCPUs (AMD EPYC).", "Together these used 55 vCPU-minutes."]}}